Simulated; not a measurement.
{"material": "amorphous Si₅₅H₄₅ at 1.650 g/cm³", "nominal_atomic_percent": {"H": 45.0, "Si": 55.0}, "how_its_cells_were_made": "Learned potentials (NEPs) cooled 6 melts of about 147 atoms (starting temperature 2300 to 2500 K) at 5 to 330 K/ps, at the stated density. Of several coolings of each, the amorphous one of lowest energy was annealed by the learned potential PET-MAD. The amorphous ones were 6 from NEP89. VASP, in r²SCAN+rVV10 without spin, then relaxed each glass's atoms at 0 K. Springs hindered gas molecules from forming while it was hot. The density is an input. So fast a quench leaves far more dangling bonds than a real film has, and the composition may really crystallise or unmix.", "cell": "Number 1 of 6. One cell's values scatter about the glass's.", "atoms_in_the_cell": {"H": 66, "Si": 81}, "structure": {"method": "A learned potential's quench, last relaxed in r²SCAN+rVV10 by our DFT code.", "cubic_cell_side_angstrom": 13.307, "positions_angstrom": {"H": [[7.28, 7.95, 1.66], [11.79, 8.16, 3.35], [8.97, 8.01, 5.97], [11.6, 9.56, 1.69], [6.3, 5.6, 10.9], [0.54, 3.16, 2.67], [4.26, 6.78, 0.1], [1.84, 0.58, 2.55], [11.34, 7.17, 0.96], [5.49, 9.28, 10.93], [0.54, 12.94, 0.48], [6.94, 6.85, 8.6], [10.21, 5.06, 6.76], [4.78, 6.58, 9.51], [8.43, 8.76, 8.55], [1.9, 2.42, 5.23], [11.26, 4.19, 2.82], [12.32, 7.57, 9.93], [3.15, 9.92, 2.4], [6.07, 4.42, 4.1], [12.52, 7.01, 7.59], [7.4, 6.63, 12.71], [13.02, 1.21, 11.97], [9.55, 2.84, 12.49], [3.08, 3.84, 3.65], [6.96, 3.66, 7.31], [12.99, 5.49, 3.31], [2.71, 6.42, 2.37], [3.1, 2.76, 11.51], [9.07, 6.08, 11.09], [3.89, 5.02, 7.89], [0.21, 0.72, 5.85], [3.98, 3.5, 5.88], [13.17, 4.18, 0.61], [6.71, 7.96, 5.03], [11.82, 4.62, 5.27], [9.59, 1.51, 9.92], [4.94, 1.34, 4.0], [7.57, 10.15, 11.42], [11.32, 4.7, 10.94], [1.51, 11.64, 3.4], [2.37, 2.89, 7.73], [9.64, 5.31, 4.25], [2.97, 13.06, 4.53], [6.1, 8.41, 13.02], [0.1, 8.04, 12.8], [6.97, 1.39, 10.22], [2.1, 8.27, 0.77], [0.62, 1.88, 0.65], [2.28, 0.06, 12.53], [10.62, 8.27, 8.77], [6.41, 5.81, 2.15], [6.74, 11.49, 0.24], [4.68, 4.02, 10.13], [7.34, 3.75, 9.7], [3.76, 8.78, 12.52], [0.52, 5.88, 12.2], [4.54, 6.23, 3.92], [1.2, 5.27, 7.28], [8.98, 7.78, 3.3], [12.96, 1.34, 3.46], [3.61, 13.01, 6.94], [9.21, 6.48, 8.4], [7.14, 1.95, 5.52], [0.74, 2.88, 11.74], [10.69, 8.61, 10.8]], "Si": [[11.68, 12.27, 9.9], [1.8, 6.93, 9.51], [5.4, 1.15, 2.58], [10.63, 9.43, 12.05], [5.86, 10.78, 3.29], [12.74, 5.68, 4.77], [12.4, 13.23, 6.48], [0.11, 10.71, 3.89], [1.88, 3.41, 10.93], [3.79, 6.41, 8.41], [2.64, 12.77, 3.11], [12.45, 2.64, 8.82], [6.58, 0.95, 11.59], [6.35, 4.41, 2.64], [3.67, 5.56, 12.77], [1.28, 0.24, 9.58], [1.6, 9.27, 9.47], [13.28, 9.84, 7.81], [11.63, 12.11, 4.56], [0.53, 9.13, 5.56], [8.15, 1.04, 4.89], [5.29, 4.61, 11.35], [7.72, 1.09, 2.6], [2.73, 3.65, 5.08], [7.99, 3.51, 8.38], [10.26, 2.12, 4.96], [5.59, 9.65, 9.49], [11.55, 0.85, 3.41], [4.41, 9.09, 2.41], [10.87, 0.37, 1.21], [8.24, 10.73, 2.7], [4.93, 12.62, 11.2], [3.52, 7.18, 3.39], [6.29, 2.99, 12.71], [10.38, 1.29, 12.3], [12.37, 11.05, 11.78], [4.65, 12.34, 1.99], [7.98, 12.23, 5.94], [1.02, 9.04, 0.11], [9.55, 10.95, 4.73], [12.88, 6.57, 8.98], [4.88, 9.14, 0.11], [1.48, 2.44, 8.83], [2.54, 12.58, 11.28], [1.48, 5.49, 5.83], [2.32, 7.63, 5.34], [10.1, 7.75, 0.35], [10.12, 8.95, 5.86], [8.36, 3.32, 2.17], [8.62, 8.49, 2.04], [8.09, 12.62, 8.25], [4.0, 8.12, 6.85], [9.71, 11.25, 9.22], [5.28, 11.42, 13.19], [8.78, 6.09, 12.56], [0.02, 12.1, 8.25], [7.04, 8.3, 8.29], [0.86, 3.25, 1.21], [12.95, 10.22, 1.65], [8.76, 12.67, 1.39], [1.81, 5.7, 11.46], [10.02, 4.01, 3.62], [8.45, 3.81, 13.22], [2.97, 4.18, 1.14], [3.55, 9.87, 8.31], [1.35, 10.45, 11.53], [6.16, 8.74, 6.18], [12.44, 1.05, 10.61], [4.42, 11.83, 7.32], [4.93, 3.05, 1.36], [5.96, 11.93, 9.13], [10.88, 9.52, 8.02], [5.94, 11.05, 5.64], [8.88, 10.87, 11.37], [9.08, 1.43, 8.5], [12.54, 12.21, 0.5], [8.51, 13.03, 12.37], [11.95, 7.91, 4.81], [9.7, 5.1, 8.16], [11.03, 1.67, 7.17], [11.59, 4.69, 9.47]]}}, "density": {"method": "It's an input.", "g_per_cm3": 1.65}, "pressure": {"method": "The static pressure at that density, in r²SCAN+rVV10 by our DFT code.", "known_error": "It was within 1.5 GPa of VASP's in 19 films. It depends on the quench, and isn't a prediction of a deposited film's stress.", "gpa": 0.3}, "thermal_conductivity": {"method": "Calculated by the harmonic theory of Allen and Feldman, in r²SCAN+rVV10 without spin, by our plane-wave PAW DFT code. That relaxed the cell's atoms again at its volume, to 0.003 eV/Å, and found its force constants by perturbation theory, at 500 eV and the k-point (¼, ¼, ¼). They were interpolated to 4×4×4 wavevectors. The long-ranged forces of the Born charges are left out in this cell, where the filled and empty levels at that k-point, which may be a defect's, lie within 0.5 eV, and the levels there are smeared by 0.05 eV. A mode's diffusivity sums its couplings to the others by the heat flux, and we gave that sum's delta function a Gaussian's standard deviation of 1.1 meV, which is four spacings of the lower half of the modes. The modes have Bose–Einstein statistics, and the structure is frozen at every temperature. Anharmonicity, the long free paths of sound waves, any electrons' heat and a film's interfaces are left out.", "known_error": "It failed its check, and can read far too low. For 17 films of silicon nitride, silicon and carbon at room temperature, it gave a median 0.7 of the measured value, and 0.4 to 1.0 for eight in ten. It told them apart no better than one constant does. Hydrogenated silicon came out at a third of the measured value, and a bulk diamond-like carbon at under a tenth. Three carbon films read 0.8 to 1.5 at room temperature, and 0.4 to 0.9 at 100 K.", "at_300_k_w_per_m_k": 0.389, "along_x_y_and_z_at_300_k_w_per_m_k": [0.387, 0.349, 0.43], "by_temperature_w_per_m_k": {"100 K": 0.247, "150 K": 0.307, "200 K": 0.345, "250 K": 0.371, "300 K": 0.389, "400 K": 0.41, "500 K": 0.422, "600 K": 0.428}}, "run_times": ["r²SCAN+rVV10 relaxation, perturbation theory and Allen–Feldman sums in our DFT code (147 atoms): 2,268 s on 16 vCPUs (AMD EPYC)."]}